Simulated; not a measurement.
{"formula": "K2TlGaO4", "space_group": "I-4", "property": "spin–orbit splittings at the band edges", "method": {"name": "r²SCAN with spin–orbit coupling", "program": "dft", "known_error": "In our tests on 11 semiconductors with no atom heavier than tellurium, r²SCAN's split-off energies were typically 5% under the measured ones (in Carrier and Wei, arXiv:cond-mat/0403409), while its gaps are usually too narrow, and its spin splittings have had only one test against measurement (Sakano et al., arXiv:1205.3005)."}, "notes": ["The bands, and so the gap, were made self-consistent with spin–orbit coupling, with no atom moved.", "The remaining notes are on the crystal's structure and ground state.", "The gap in r²SCAN is typically 20 to 30% too narrow, by our tests."], "structure": {"cell": {"a": 5.946, "c": 7.631}, "sites": [["K", "2a", 0, 0, 0], ["K", "2c", 0, 0.5, 0.25], ["Tl", "2b", 0, 0, 0.5], ["Ga", "2d", 0, 0.5, 0.75], ["O", "8g", 0.1582, 0.2783, 0.6313]], "relaxed_in": "r²SCAN", "starting_structure": "a calculated one from the Alexandria database"}, "values": {"r²SCAN_gap_without_the_coupling_eV": 1.84, "r²SCAN_gap_with_the_coupling_eV": 1.85, "valence_top_at": "Γ", "conduction_bottom_at": "Γ", "valence_spin_splitting_meV": 0, "valence_spin_splitting_coefficient_α_eV_Å": "under 0.05", "conduction_spin_splitting_meV": 0, "conduction_spin_splitting_coefficient_α_eV_Å": "under 0.05"}, "ground_state": {"method": "r²SCAN", "program": "dft", "energy_above_hull_meV_per_atom": 50, "magnetic_order": "none"}, "notes_on_the_results": {"notes": ["Without the coupling, neither edge is a threefold level that lies clear of the other bands, so no split-off energy is given.", "Spins at the valence edge: the band's two branches lie within 1 meV of each other. Near Γ they have no splitting that is linear in k, or one with a coefficient under 0.05 eV Å. The fit gives about 0.025, which is too small to be resolved here.", "Spins at the conduction edge: the band's two branches lie within 1 meV of each other. Near Γ they have no splitting that is linear in k, or one with a coefficient under 0.05 eV Å. The fit gives about 0.015, which is too small to be resolved here."]}, "run_times": {"this_property": ["r²SCAN+SOC single point with band energies (8 atoms, 4×4×4 k-mesh, with a search for the band edges over many further k-points): 13 s on 16 vCPUs (Intel Xeon)."]}}